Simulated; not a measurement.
{"formula": "K2InNpBr6", "space_group": "P2_1/c", "property": "orbital make-up of the electronic states", "method": {"name": "r²SCAN+U (U = 1 eV on Np), with Löwdin's projections of the states", "program": "dft", "known_error": "We haven't tested it with a U on an f shell, and without a U another choice of orbitals often changes a share by 10 to 60% of itself, and typically moves a centre by 0.1 eV, or by 0.3 for an early metal's d and 0.7 for a metal's p."}, "notes": ["The DFT code projects the states on free atoms' orbitals, made orthogonal by Löwdin's method, and our own script averages over energy, so counts and shares are approximate.", "A shell's centre is the mean energy of the middle 80% of its filled states, over all its element's atoms, and its marks are the means around their 10% and 90% points. Its count includes its share of the bonds, so a formally empty shell has one too.", "Energies are from the valence-band top, and states are counted down to −12 eV, or −17 for K 3p, In 5s, In 5p, Np 6d and Br 4p. A shell may have gaps between its marks, so its centre is a mean and needn't be a level. Weight in a distant band can pull a mark far out, and the centre too.", "The U lowers the filled states of the shell that it acts on and raises the empty ones, so these figures depend on its size.", "In reality the 5f states of Np are much changed by spin–orbit coupling and by correlation, which are left out, so their figures are only a rough guide.", "The shares of the highest filled and the lowest empty state are means over any states that are degenerate with them. Those within 0.3 eV can differ, since a flatter band nearby can outweigh that state.", "The rest of the states lies in shells that aren't named, such as most elements' outer s, or in no orbital, as between the atoms. Most metals' empty p shells aren't projected on, so their neighbours' counts and shares take in part of that weight.", "The d shell of Np is wide enough to take in part of the neighbours' states, so its weight in the filled states can be too high.", "These states are calculated without spin–orbit coupling, which would split Br 4p and In 5p.", "The remaining notes are on the crystal's structure and ground state.", "The ground state's moments on neptunium are the spins alone, without the orbital moments that spin–orbit coupling brings. The real moments on neptunium, and their order, may be quite different, or they may vanish.", "r²SCAN+U can choose the wrong magnetic order, or give one to a crystal that really has none."], "caution": "The crystal's structure or ground state is in some doubt; see the notes after the results.", "structure": {"cell": {"a": 7.738, "b": 8.555, "c": 13.351, "beta": 122.49}, "sites": [["K", "4e", 0.2044, 0.0912, 0.7435], ["In", "2a", 0, 0, 0], ["Np", "2d", 0.5, 0, 0.5], ["Br", "4e", 0.1332, 0.174, 0.4376], ["Br", "4e", 0.2639, 0.7105, 0.4227], ["Br", "4e", 0.4102, 0.0641, 0.2627]], "relaxed_in": "r²SCAN+U (U = 1 eV on Np)", "starting_structure": "a calculated one from the Alexandria database"}, "values": {"filled_shells": {"K 3p": {"electrons_per_atom": 6.0, "centre_eV": -13.57, "lower_mark_eV": -13.6, "upper_mark_eV": -13.5}, "In 5s": {"electrons_per_atom": 1.9, "centre_eV": -2.71, "lower_mark_eV": -4.7, "upper_mark_eV": -0.6}, "In 5p": {"electrons_per_atom": 0.8, "centre_eV": null, "lower_mark_eV": null, "upper_mark_eV": -2.3}, "Np 6d": {"electrons_per_atom": 1.7, "centre_eV": null, "lower_mark_eV": null, "upper_mark_eV": -2.4}, "Np 5f": {"electrons_per_atom": 4.2, "centre_eV": -0.57, "lower_mark_eV": -2.0, "upper_mark_eV": -0.2}, "Br 4p": {"electrons_per_atom": 5.5, "centre_eV": -2.64, "lower_mark_eV": -3.6, "upper_mark_eV": -1.9}}, "shares_within_0.3_eV_of_the_valence_band_top_percent": {"Np 5f": 69, "Br 4p": 21, "In 5s": 8, "Np 6d": 1, "the rest": 1}, "shares_within_0.3_eV_of_the_conduction_band_bottom_percent": {"Np 5f": 94, "Br 4p": 2, "In 5p": 1, "the rest": 2}, "shares_of_the_highest_filled_state_percent": {"Np 5f": 49, "Br 4p": 32, "In 5s": 18, "the rest": 1}, "shares_of_the_lowest_empty_state_percent": {"Np 5f": 96, "In 5p": 2, "the rest": 1}, "other_spins_edge_below_the_valence_band_top_eV": 0.54, "other_spins_edge_above_the_conduction_band_bottom_eV": 0.59, "top_and_bottom_have_opposite_spins": false}, "ground_state": {"method": "r²SCAN+U", "program": "dft", "energy_above_hull_meV_per_atom": 38, "magnetic_order": "ferromagnetic", "kind_of_order_is_decided_in_this_method": false}, "notes_on_the_results": {"notes": ["Part of In 5p lies far down, among the s bands, which pull its lower mark down to −14.8 eV, and can pull its centre too, which comes out at −4.76 eV, so neither is given as a value.", "Part of Np 6d lies far down, among the s bands, which pull its lower mark down to −14.9 eV, and can pull its centre too, which comes out at −4.65 eV, so neither is given as a value.", "The highest energy at which K 3p holds most of the states is −13.44 eV, and the next band begins 8.65 eV above that.", "The remaining notes are on the crystal's structure and ground state.", "The magnetic order is undecided, since the lowest states are too close to rank with confidence. The spins lie 7.7 Å or more apart and hardly couple, so they would be paramagnetic at all but the lowest temperatures.", "The electrons with a U may settle in several states, and this is the lowest that a search found in this cell."]}, "run_times": {"this_property": ["r²SCAN+U single point with density of states (20 atoms, 36 k-points, 245-point k-mesh for the density of states, spin-polarised): 2.9 min on 16 vCPUs (Intel Xeon)."]}}